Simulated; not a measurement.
{"formula": "C20H8O6", "space_group": "I4_1md", "property": "Bader charges", "method": {"name": "r²SCAN+rVV10, with Bader's analysis of the density", "program": "our DFT code", "known_error": "In our tests on over 100 crystals, our DFT code's and VASP's mean charges of an element differed by 0.01 e in the median, and by about 0.3 e at most, in perchlorates, where our DFT code's match a calculation with all the electrons."}, "notes": ["Sites are numbered by element in the order of the structure's list, and are given only where an element's atoms differ by 0.05 e or more.", "A Bader charge is not an oxidation state: in a salt it's usually smaller, and in an alloy it also counts how the atoms share the space.", "Our own script averages the atoms' charges, and gives any maximum of the density on a bond between two like atoms of a non-metal or metalloid to those atoms."], "caution": "The crystal's structure or ground state is in some doubt; see the notes after the results.", "values": {"mean_charges_e": {"C": 0.29, "H": 0.12, "O": -1.13}, "charges_of_unlike_sites_e": {"C1": -0.02, "C2": -0.01, "C3": 0.04, "C4": 1.05, "C5": -0.08, "C6": -0.03, "C7": 1.03}, "mean_basin_volumes_Å3": {"C": 9.3, "H": 6.0, "O": 17.9}}, "structure": {"cell": {"a": 10.635, "c": 12.569}, "sites": [["C", "8b", 0, 0.0629, 0], ["C", "8b", 0, 0.0631, 0.1985], ["C", "8b", 0, 0.1222, 0.3084], ["C", "8b", 0, 0.1363, 0.0995], ["C", "16c", 0.063, 0.1862, 0.717], ["C", "16c", 0.0633, 0.3876, 0.6139], ["C", "16c", 0.1356, 0.2922, 0.6716], ["H", "8b", 0, 0.1175, 0.9273], ["H", "8b", 0, 0.2243, 0.308], ["H", "16c", 0.1191, 0.1133, 0.7546], ["O", "8b", 0, 0.2513, 0.0988], ["O", "16c", 0.1991, 0.2492, 0.4357]], "relaxed_in": "r²SCAN+rVV10", "starting_structure": "a measured one from the Crystallography Open Database"}, "ground_state": {"method": "r²SCAN+rVV10", "program": "our DFT code", "energy_above_hull_meV_per_atom": 374, "magnetic_order": "none"}, "notes_on_the_results": {"notes": ["The basins leave out 4% of the cell, where the density is under 0.001 electrons per bohr³.", "The remaining notes are on the crystal's structure and ground state.", "Its volume ends 5% smaller than in the measured structure from which it began. The calculation leaves out thermal and zero-point expansion.", "In our tests on crystals of molecules, so narrow a gap in r²SCAN+rVV10 was typically 25 to 40% narrower than HSE06's, which may itself be too narrow."]}, "run_times": {"this_property": ["Our DFT code, r²SCAN+rVV10 single point with Bader charges (68 atoms, 75 k-points): 63 s on 16 vCPUs (Intel Xeon)."]}}